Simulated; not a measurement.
{"formula": "CrB6H16", "space_group": "P-1", "property": "orbital make-up of the electronic states", "method": {"name": "r²SCAN+rVV10, with Löwdin's projections of the states", "program": "our DFT code", "known_error": "In our tests on 61 crystals, our DFT code and VASP agreed within 0.05 eV on a centre and 1 point on a share nine times in ten, but another choice of orbitals often changes a share by 10 to 60% of itself, and typically moves a centre by 0.1 eV, or by 0.3 for an early metal's d and 0.7 for a metal's p."}, "notes": ["Our DFT code projects the states on free atoms' orbitals, made orthogonal by Löwdin's method, and our own script averages over energy, so counts and shares are approximate.", "A shell's centre is the mean energy of the middle 80% of its filled states, over all its element's atoms, and its marks are the means around their 10% and 90% points. Its count includes its share of the bonds, so a formally empty shell has one too.", "Energies are from the valence-band top, and states are counted down to −12 eV, or −17 for Cr 3d and B 2p. A shell may have gaps between its marks, so its centre is a mean and needn't be a level. Weight in a distant band can pull a mark far out, and the centre too.", "The shares of the highest filled and the lowest empty state are means over any states that are degenerate with them. Those within 0.3 eV can differ, since a flatter band nearby can outweigh that state.", "The rest of the states lies in shells that aren't named, such as most elements' outer s, or in no orbital, as between the atoms. Most metals' empty p shells aren't projected on, so their neighbours' counts and shares take in part of that weight.", "The remaining notes are on the crystal's structure and ground state.", "Without a U, the gap in r²SCAN+rVV10 of a compound with moments on an open d shell can be several times too narrow.", "r²SCAN+rVV10 can choose the wrong magnetic order, or give one to a crystal that really has none."], "caution": "The crystal's structure or ground state is in some doubt; see the notes after the results.", "structure": {"cell": {"a": 4.301, "b": 5.537, "c": 8.679, "alpha": 103.4, "beta": 93.01, "gamma": 111.3}, "sites": [["Cr", "1a", 0, 0, 0], ["B", "2i", 0.1079, 0.8234, 0.6235], ["B", "2i", 0.2733, 0.7943, 0.8112], ["B", "2i", 0.3224, 0.1126, 0.7932], ["H", "2i", 0.078, 0.7007, 0.9036], ["H", "2i", 0.124, 0.6082, 0.6859], ["H", "2i", 0.1923, 0.2513, 0.4047], ["H", "2i", 0.1507, 0.2232, 0.872], ["H", "2i", 0.2003, 0.1072, 0.6565], ["H", "2i", 0.2579, 0.7937, 0.5133], ["H", "2i", 0.3913, 0.7322, 0.1872], ["H", "2i", 0.5324, 0.7627, 0.8387]], "relaxed_in": "r²SCAN+rVV10", "starting_structure": "a measured one from the Crystallography Open Database"}, "values": {"filled_shells": {"Cr 3d": {"electrons_per_atom": 4.7, "centre_eV": -1.97, "lower_mark_eV": -5.3, "upper_mark_eV": -0.3}, "B 2p": {"electrons_per_atom": 2.5, "centre_eV": -4.57, "lower_mark_eV": -8.7, "upper_mark_eV": -2.7}, "H 1s": {"electrons_per_atom": 0.8, "centre_eV": -4.87, "lower_mark_eV": -8.7, "upper_mark_eV": -2.8}}, "shares_within_0.3_eV_of_the_valence_band_top_percent": {"Cr 3d": 72, "B 2p": 13, "H 1s": 9, "the rest": 6}, "shares_within_0.3_eV_of_the_conduction_band_bottom_percent": {"Cr 3d": 61, "B 2p": 20, "H 1s": 16, "the rest": 2}, "shares_of_the_highest_filled_state_percent": {"Cr 3d": 71, "B 2p": 15, "H 1s": 10, "the rest": 4}, "shares_of_the_lowest_empty_state_percent": {"Cr 3d": 61, "B 2p": 21, "H 1s": 16, "the rest": 2}, "other_spins_edge_below_the_valence_band_top_eV": 2.36, "other_spins_edge_above_the_conduction_band_bottom_eV": 0.42, "top_and_bottom_have_opposite_spins": false}, "ground_state": {"method": "r²SCAN+rVV10", "program": "our DFT code", "energy_above_hull_meV_per_atom": 37, "magnetic_order": "ferromagnetic", "kind_of_order_is_decided_in_this_method": false}, "notes_on_the_results": {"notes": ["The remaining notes are on the crystal's structure and ground state.", "Its volume ends 7% smaller than in the measured structure from which it began. The calculation leaves out thermal and zero-point expansion.", "The magnetic order is undecided, since the lowest states are too close to rank with confidence."]}, "run_times": {"this_property": ["Our DFT code, r²SCAN+rVV10 single point with density of states (23 atoms, 105 k-points, 1,078-point k-mesh for the density of states, spin-polarised): 30 s on 16 vCPUs (AMD EPYC)."]}}